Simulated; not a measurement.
{"material": "amorphous Ta₇₂Ba₂₈ oxide", "nominal_atomic_percent": {"Ba": 9.09, "O": 67.53, "Ta": 23.38}, "how_its_cells_were_made": "The learned potential PET-MAD-S 1.6 cooled 6 melts of about 103 atoms (starting temperature 4200 to 4500 K) at 93 to 99 K/ps, with its pressure corrected to DFT's, to 45% of their starting temperature, and then to 300 K in a few ps. VASP, in r²SCAN+rVV10 without spin, then relaxed each glass's atoms and volume at 0 K. Springs kept the hot anions from pairing. So fast a quench leaves more disorder than a real glass has, and the composition may really crystallise or unmix.", "cell": "Number 3 of 6. One cell's values scatter about the glass's.", "atoms_in_the_cell": {"Ba": 10, "O": 70, "Ta": 24}, "structure": {"method": "A learned potential's quench, last relaxed in r²SCAN+rVV10 by our DFT code.", "cubic_cell_side_angstrom": 11.696, "positions_angstrom": {"Ba": [[2.0, 1.95, 0.91], [9.82, 4.46, 0.52], [0.35, 9.23, 0.89], [11.25, 10.77, 9.05], [8.22, 3.74, 6.19], [5.07, 10.48, 7.07], [4.0, 4.88, 7.73], [9.34, 10.89, 4.01], [1.3, 0.76, 5.59], [7.45, 9.46, 11.07]], "O": [[4.14, 4.65, 5.12], [7.2, 4.4, 11.49], [6.43, 8.06, 6.25], [11.59, 4.54, 2.38], [11.65, 6.2, 10.6], [8.91, 8.74, 5.35], [7.09, 6.36, 3.13], [6.28, 4.14, 2.04], [5.78, 1.46, 2.38], [6.95, 9.41, 8.58], [5.77, 8.56, 1.35], [7.1, 8.97, 3.68], [2.22, 7.86, 2.44], [7.07, 7.01, 10.0], [4.75, 6.08, 0.79], [8.89, 6.27, 5.56], [3.42, 8.3, 11.6], [1.64, 5.91, 0.89], [8.91, 7.53, 8.03], [4.95, 11.19, 0.33], [5.33, 4.73, 9.99], [1.85, 3.42, 6.09], [10.89, 3.95, 5.03], [6.82, 5.6, 7.85], [9.08, 3.48, 3.07], [8.85, 0.8, 7.88], [1.77, 6.04, 7.03], [1.55, 5.24, 4.29], [11.43, 7.5, 8.17], [11.22, 7.27, 2.54], [3.0, 10.54, 5.29], [2.03, 8.01, 5.04], [11.11, 4.17, 7.7], [0.86, 10.36, 3.52], [5.06, 2.42, 0.15], [1.26, 2.55, 3.52], [3.75, 4.08, 2.62], [0.03, 0.19, 11.39], [5.76, 1.24, 6.41], [4.04, 9.52, 2.78], [3.72, 1.89, 4.51], [2.86, 0.79, 10.39], [6.33, 5.72, 5.3], [4.38, 9.86, 9.72], [0.48, 1.47, 8.33], [9.18, 0.01, 10.58], [10.05, 2.45, 10.06], [11.4, 9.13, 6.37], [6.24, 3.28, 4.31], [9.19, 5.46, 9.84], [7.12, 11.01, 1.62], [10.81, 2.04, 1.6], [5.58, 11.17, 4.24], [1.81, 9.66, 10.19], [1.72, 4.05, 9.04], [11.42, 6.58, 5.76], [0.45, 3.58, 11.07], [9.97, 10.83, 1.52], [2.33, 10.97, 1.02], [6.82, 0.88, 10.38], [3.24, 4.15, 11.44], [7.71, 3.26, 8.87], [4.45, 6.72, 3.29], [8.04, 1.76, 1.04], [7.66, 1.34, 4.14], [4.74, 7.58, 8.48], [10.02, 8.55, 10.59], [10.7, 1.31, 4.42], [2.38, 8.77, 7.84], [2.62, 6.49, 9.79]], "Ta": [[1.22, 7.85, 6.7], [5.51, 5.2, 3.63], [5.59, 1.35, 4.63], [11.01, 2.83, 3.41], [7.43, 2.63, 2.72], [7.27, 5.05, 9.65], [5.97, 10.0, 2.69], [2.4, 9.5, 3.89], [8.42, 1.54, 9.44], [3.18, 10.88, 11.08], [3.23, 8.34, 9.59], [4.07, 7.68, 1.6], [6.64, 7.65, 8.18], [2.87, 3.65, 4.19], [5.22, 4.34, 0.18], [0.08, 3.04, 9.13], [10.14, 0.59, 0.47], [6.15, 0.92, 0.51], [9.97, 7.69, 6.44], [1.75, 5.1, 10.81], [10.3, 7.03, 9.62], [0.52, 4.74, 6.16], [7.42, 7.26, 4.78], [0.9, 6.14, 2.63]]}}, "density": {"method": "The volume that VASP's r²SCAN+rVV10 gave after the learned potential's quench.", "known_error": "It was 4% from the measured density (root mean square) in 45 oxide glasses and dense films.", "g_per_cm3": 7.09}, "thermal_conductivity": {"method": "Calculated by the harmonic theory of Allen and Feldman, in r²SCAN+rVV10 without spin, by our plane-wave PAW DFT code. That relaxed the cell's atoms again at its volume, to 0.003 eV/Å, and found its force constants by perturbation theory, at 500 eV and Γ. They were interpolated to 4×4×4 wavevectors, with the long-ranged forces of the Born charges. A mode's diffusivity sums its couplings to the others by the heat flux, and we gave that sum's delta function a Gaussian's standard deviation of 0.95 meV, which is four spacings of the lower half of the modes. The modes have Bose–Einstein statistics, and the structure is frozen at every temperature. Anharmonicity, the long free paths of sound waves, any electrons' heat and a film's interfaces are left out.", "known_error": "It usually reads low, and it failed its check on films. For about 55 bulk oxide glasses at room temperature, it gave a median 0.8 of the measured value, and 0.65 to 1.1 for eight in ten. About a quarter of those were measured as diffusivities, which we multiplied by our own heat capacities. For 19 oxide and nitride films the median was 0.8 too, but that range was 0.5 to 1.6, and it predicted the changes between one laboratory's films no better than assuming none. In–Zn and In–Ga–Zn oxides read 0.45 to 0.75, and no oxide of Hf or Zr could be checked. Other temperatures are nearly unchecked, and the cold values can be much lower still, as Si₃N₄'s was at 100 K.", "at_300_k_w_per_m_k": 0.526, "along_x_y_and_z_at_300_k_w_per_m_k": [0.564, 0.482, 0.532], "by_temperature_w_per_m_k": {"100 K": 0.29, "150 K": 0.376, "200 K": 0.441, "250 K": 0.489, "300 K": 0.526, "400 K": 0.574, "500 K": 0.602, "600 K": 0.62}}, "dielectric_response": {"method": "Perturbation theory in r²SCAN+rVV10 by our DFT code, on a shifted 2×2×2 mesh, with the ions' part from the harmonic modes at Γ. One soft mode can dominate that part in a cell.", "known_error": "These weren't themselves checked against measurements. In 356 oxide cells both constants were a median 2% above those of a method in VASP, whose static constant erred by about 25% against measured oxides. That one was 1.6 to 1.8 times too high for five of nine films with much La or Zr, and only 0.4 to 0.6 of the four highest measured constants, those of Nb₂O₅, SrTa₂O₆, LaLuO₃ and a bismuth borate.", "electronic_dielectric_constant": 3.84, "static_dielectric_constant": 16.7, "mean_born_charges_e": {"Ba": 2.84, "O": -2.33, "Ta": 5.62}}, "run_times": ["r²SCAN+rVV10 relaxation, perturbation theory with a field and Allen–Feldman sums in our DFT code (104 atoms): 778 s on 16 vCPUs (AMD EPYC)."]}